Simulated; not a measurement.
{"formula": "TaMn4Ru", "space_group": "F-43m", "property": "optical response and colour of a metal", "method": {"name": "r²SCAN", "program": "dft", "known_error": "In our tests on 21 metals, its reflectance near 633 nm missed the measured one by 4 percentage points in the median, but by 19 to 28 in copper, TiN and AuAl₂, and in an earlier test by 38 in VN."}, "notes": ["The spectrum is that of independent particles, without local fields or spin–orbit coupling. The free electrons' damping isn't calculated, but taken as 0.1 eV. The transitions between bands are smeared by 0.1 eV, and their lifetimes, which would smooth peaks and dips, are left out.", "A reflectance is a flat surface's at normal incidence, and the colour is that of its mirror reflection in daylight. They and ε are means over polarisations. The film is free-standing and has that mean ε, and the sunlight is AM1.5G. The sphere is far smaller than the wavelength, and a value for a range is a mean over photon energy.", "These are the figures of the magnetic order that is given, and can change much with that order. The plasma energy and colour can be far off if the moments are false. Its magnetic order, with its orbitals, has less symmetry than the structure, and so adds to any difference between polarisations. Domains, or warmth, would average that part out.", "The lowest plasmon is taken as the first energy at which ε₁ rises through zero with an ε₂ under 2, or under 5 if that zero is sharp. The strongest peak of energy loss can lie far higher. Over 8 eV ε₁ often grazes zero, so the plasmon can be many eV wide, and another zero could have counted. Its energy hasn't been tested against measurement.", "The remaining notes are on the crystal's structure and ground state.", "r²SCAN can give a metal moments that are too large, or that the real one lacks, and can choose the wrong order."], "caution": "The crystal's structure or ground state is in some doubt; see the notes after the results.", "values": {"unscreened_plasma_energy_of_free_electrons_eV": 2.05, "polarisation_of_plasmon_and_onset": "in the direction in which the crystal conducts best", "lowest_plasmon_eV": 9.86, "interband_onset_eV": null, "reflectance_percent": {"450 nm": 59, "550 nm": 61, "633 nm": 60, "650 nm": 60}, "permittivity_at_633_nm": {"ε1": 6.8, "ε2": 35}, "interband_ε2": {"0.5 eV": 65, "0.75 eV": 45, "1 eV": 44, "1.25 eV": 44, "1.5 eV": 40, "2 eV": 35, "3 eV": 23, "5 eV": 11}, "colour_CIELAB": {"L*": 82, "a*": 0, "b*": 1, "C*": 1}, "sunlight_absorbed_by_an_opaque_piece_percent": 39, "daylight_through_a_10_nm_film_percent": 13, "width_of_hyperbolic_range_eV": null, "absorption_of_a_small_sphere_in_water_um2_per_um3": {"400 to 700 nm": 9.0, "700 to 1350 nm": 2.9}, "mean_interband_ε2_from_800_to_2500_nm": 46}, "structure": {"cell": {"a": 6.846}, "sites": [["Ta", "4a", 0, 0, 0], ["Mn", "16e", 0.6246, 0.6246, 0.6246], ["Ru", "4c", 0.25, 0.25, 0.25]], "relaxed_in": "r²SCAN", "starting_structure": "a calculated one from the Alexandria database"}, "ground_state": {"method": "r²SCAN", "program": "dft", "energy_above_hull_meV_per_atom": 160, "magnetic_order": "ferrimagnetic", "kind_of_order_is_decided_in_this_method": false}, "notes_on_the_results": {"notes": ["The free electrons' plasma energy is 2.05 eV (2.2 at 45° from c, 2.1 along a and 1.8 at 45° from b). The plasmon is given for light polarised in the direction in which the crystal conducts best. That polarisation's ε₁ first rises through zero at 0.12 eV, but with an ε₂ of 246 that is too damped to count as a plasmon. The lowest zero that is sharp, or has little loss, is the plasmon at 9.86 eV.", "For light polarised in the direction in which the crystal conducts best, the ε₂ of the transitions between bands is already over 1 at 0.3 eV, the lowest energy that is looked at, so no onset is given. A clear window, in which it stays under 1 just above the plasmon, is looked for only where the plasmon lies under 5 eV.", "At 633 nm, depending on the polarisation, the reflectance runs from 58 to 61%, a contrast of 3 points.", "The absorption of a small sphere of it in water has no strong, clear peak between 0.5 and 5 eV, but rises to 43 μm² per μm³ by 5 eV. The sphere's plasmon needs ε₁ near −3.5 and a small ε₂.", "From 2.24 eV to 2.81 eV, ε₁ is negative for one polarisation and positive for another, and that is the widest of several such stretches. But to count as hyperbolic it has to be larger in size than ε₂ in both, and no such range is 0.05 eV wide. Within that stretch it comes nearest at 2.73 eV, where ε is −2.2 + 27i at 45° from b and 2.5 + 30i along a.", "The order of its spins splits polarisations that the structure makes alike, so its contrast between polarisations and any hyperbolic range may owe something to that order, and aren't given as values.", "The remaining notes are on the crystal's structure and ground state.", "The magnetic order is undecided, since the lowest states are too close to rank with confidence.", "In its magnetic order, a distortion strains the crystal by up to 2.7% and shifts atoms by up to 0.02 Å, which is averaged out in the structure that is given."]}, "run_times": {"this_property": ["r²SCAN single point with independent-particle optics (6 atoms, 10×10×10 k-mesh, 102 bands, k·p interpolation between the k-points, spin-polarised): 4.3 min on 4 vCPUs (AMD EPYC)."]}}